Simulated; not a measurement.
{"formula": "NbAuGaAl", "space_group": "Pmmm", "property": "optical response and colour of a metal", "method": {"name": "r²SCAN", "program": "dft", "known_error": "In our tests on 21 metals, its reflectance near 633 nm missed the measured one by 4 percentage points in the median, but by 19 to 28 in copper, TiN and AuAl₂, and in an earlier test by 38 in VN."}, "notes": ["The spectrum is that of independent particles, without local fields or spin–orbit coupling. The free electrons' damping isn't calculated, but taken as 0.1 eV. The transitions between bands are smeared by 0.1 eV, and their lifetimes, which would smooth peaks and dips, are left out.", "A reflectance is a flat surface's at normal incidence, and the colour is that of its mirror reflection in daylight. They and ε are means over polarisations. The film is free-standing and has that mean ε, and the sunlight is AM1.5G. The sphere is far smaller than the wavelength, and a value for a range is a mean over photon energy.", "r²SCAN puts the filled d bands of Au too high, so any transitions from them begin too low, in a true metal by some tenths of an eV.", "The lowest plasmon is taken as the first energy at which ε₁ rises through zero with an ε₂ under 2, or under 5 if that zero is sharp. The strongest peak of energy loss can lie far higher. Over 8 eV ε₁ often grazes zero, so the plasmon can be many eV wide, and another zero could have counted. Its energy hasn't been tested against measurement."], "values": {"unscreened_plasma_energy_of_free_electrons_eV": 4.6, "least_unscreened_plasma_energy_over_polarisations_eV": 4.41, "polarisation_of_plasmon_and_onset": "none, as they are those of the mean ε", "lowest_plasmon_eV": 17.04, "interband_onset_eV": null, "reflectance_percent": {"450 nm": 45, "550 nm": 47, "633 nm": 45, "650 nm": 45}, "permittivity_at_633_nm": {"ε1": 9.8, "ε2": 17}, "interband_ε2": {"0.5 eV": 26, "0.75 eV": 20, "1 eV": 15, "1.25 eV": 14, "1.5 eV": 14, "2 eV": 17, "3 eV": 15, "5 eV": 16}, "colour_CIELAB": {"L*": 74, "a*": -1, "b*": 2, "C*": 2}, "sunlight_absorbed_by_an_opaque_piece_percent": 51, "daylight_through_a_10_nm_film_percent": 25, "width_of_hyperbolic_range_eV": 0.0, "absorption_of_a_small_sphere_in_water_um2_per_um3": {"400 to 700 nm": 12, "700 to 1350 nm": 7.1}, "mean_interband_ε2_from_800_to_2500_nm": 17}, "structure": {"cell": {"a": 3.775, "b": 4.062, "c": 4.209}, "sites": [["Nb", "1a", 0, 0, 0], ["Au", "1g", 0, 0.5, 0.5], ["Ga", "1f", 0.5, 0.5, 0], ["Al", "1d", 0.5, 0, 0.5]], "relaxed_in": "r²SCAN", "starting_structure": "a calculated one from the Alexandria database"}, "ground_state": {"method": "r²SCAN", "program": "dft", "energy_above_hull_meV_per_atom": 35, "magnetic_order": "none"}, "notes_on_the_results": {"notes": ["The free electrons' plasma energy is 4.60 eV (4.7 along a, 4.6 along b and 4.4 along c). The mean ε₁ first rises through zero at 1.12 eV, but with an ε₂ of 16 that is too damped to count as a plasmon. The lowest zero that is sharp, or has little loss, is the plasmon at 17.04 eV.", "Up to 8 eV, the mean ε₂ of the transitions between bands has local peaks of 18 at 2.2 eV and 16 at 5.0 eV. It is already over 1 at 0.3 eV, the lowest energy that is looked at, so no onset is given. A clear window, in which it stays under 1 just above the plasmon, is looked for only where the plasmon lies under 5 eV.", "At 633 nm, depending on the polarisation, it reflects 45% along a, 43% along b and 47% along c, a contrast of 4 points.", "Between 0.5 and 5 eV, a small sphere of it in water absorbs with its most prominent peak at 1.17 eV, where its cross-section for each volume is 8.4 μm² per μm³ and ε is −1.7 + 8.8i for the polarisation that absorbs most. By 5 eV that cross-section has risen further, to 32. The sphere's plasmon needs ε₁ near −3.5 and a small ε₂.", "From 5.82 eV to 6.32 eV, ε₁ is negative for one polarisation and positive for another, and that is the widest of several such stretches. But to count as hyperbolic it has to be larger in size than ε₂ in both, and no such range is 0.05 eV wide. Within that stretch it comes nearest at 6.12 eV, where ε is −5.8 + 9.2i along a, −2.0 + 12i along b and 0.30 + 9.5i along c."]}, "run_times": {"this_property": ["r²SCAN single point with independent-particle optics (4 atoms, 896 k-points, 448-point k-mesh for the optics, 51 bands, k·p interpolation between the k-points): 37 s on 4 vCPUs (AMD EPYC)."]}}